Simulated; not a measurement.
{"formula": "ScIr3B4", "space_group": "P6_3/m", "property": "orbital make-up of the electronic states", "method": {"name": "r²SCAN, with Löwdin's projections of the states", "program": "our DFT code", "known_error": "In our tests on 61 crystals, our DFT code and VASP agreed within 0.05 eV on a centre and 1 point on a share nine times in ten, but another choice of orbitals often changes a share by 10 to 60% of itself, and typically moves a centre by 0.1 eV, or by 0.3 for an early metal's d and 0.7 for a metal's p."}, "notes": ["Our DFT code projects the states on free atoms' orbitals, made orthogonal by Löwdin's method, and our own script averages over energy, so counts and shares are approximate.", "A shell's centre is the mean energy of the middle 80% of its filled states, over all its element's atoms, and its marks are the means around their 10% and 90% points. Its count includes its share of the bonds, so a formally empty shell has one too.", "Energies are from the Fermi level, and states are counted down to −12 eV, or −17 for Sc 3d and B 2p. A shell may have gaps between its marks, so its centre is a mean and needn't be a level. Weight in a distant band can pull a mark far out, and the centre too.", "Densities of states are of both spins, and are converged to about 5%, except beside narrow peaks and in dips. Those at the Fermi level are averaged over about 0.1 eV, so beside a steep edge they take in its tail.", "The rest of the states lies in shells that aren't named, such as most elements' outer s, or in no orbital, as between the atoms. Most metals' empty p shells aren't projected on, so their neighbours' counts and shares take in part of that weight.", "The d shell of Sc is wide enough to take in part of the neighbours' states, so its weight in the filled states and at the Fermi level can be too high.", "These states are calculated without spin–orbit coupling, which would split Ir 5d."], "values": {"filled_shells": {"Sc 3d": {"electrons_per_atom": 1.9, "centre_eV": -3.73, "lower_mark_eV": -8.9, "upper_mark_eV": -1.0}, "Ir 5d": {"electrons_per_atom": 7.8, "centre_eV": -4.19, "lower_mark_eV": -7.6, "upper_mark_eV": -1.7}, "B 2p": {"electrons_per_atom": 2.5, "centre_eV": -5.43, "lower_mark_eV": -9.5, "upper_mark_eV": -1.7}}, "states_at_the_fermi_level_per_eV_per_atom": 0.11, "mean_states_per_eV_per_atom_in_ranges_from_the_fermi_level": {"−1.5 to 0 eV": 0.23, "−0.3 to 0 eV": 0.14, "0 to 0.3 eV": 0.15, "0 to 1.5 eV": 0.29}, "shares_at_the_fermi_level_percent": {"Ir 5d": 52, "B 2p": 22, "Sc 3d": 15, "the rest": 10}, "states_at_the_fermi_level_per_eV_per_atom_of_its_element": {"Sc 3d": 0.13, "Ir 5d": 0.15, "B 2p": 0.049}}, "structure": {"cell": {"a": 7.58, "c": 3.457}, "sites": [["Sc", "2c", "1/3", "2/3", 0.25], ["Ir", "6h", 0.3295, 0.0766, 0.25], ["B", "2b", 0, 0, 0], ["B", "6h", 0.4516, 0.4014, 0.25]], "relaxed_in": "r²SCAN", "starting_structure": "a measured one from the Crystallography Open Database"}, "ground_state": {"method": "r²SCAN", "program": "our DFT code", "energy_above_hull_meV_per_atom": 0, "magnetic_order": "none"}, "notes_on_the_results": {"notes": ["Within 1.5 eV of the Fermi level the density of states, per eV and atom and averaged over about 0.1 eV, is highest (0.61) at +1.35 eV. Within 1.5 eV of the Fermi level it is lowest (0.11) at the Fermi level."]}, "run_times": {"this_property": ["Our DFT code, r²SCAN single point with density of states (16 atoms, 360 k-points, 1,900-point k-mesh for the density of states): 19 s on 16 vCPUs (AMD EPYC)."]}}